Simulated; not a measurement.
{"formula": "SrSe", "space_group": "Fm-3m", "property": "relaxed structure and ground state", "method": {"name": "revPBE+D3", "program": "dft", "in_general": "The crystal is relaxed with density functional theory in a plane-wave PAW code, using revPBE+D3, with spin. That is revPBE, a GGA functional, with the D3(BJ) correction for dispersion forces. DFT starts from a learned potential's guess (PET-MAD or PET-OMat) where that lies near the starting structure, and from the starting structure too where the guess goes far. A few collinear magnetic orders are tried wherever a moment survives, and the relaxation keeps the starting symmetry unless such an order lowers it. All this is at 0 K, for perfectly ordered crystals, without zero-point energy, spin–orbit coupling or a Hubbard U."}, "values": {"volume_Å3_per_atom": 29.79, "density_g_per_cm3": 4.64, "formation_energy_eV_per_atom": -2.129, "band_gap_eV": 2.24, "least_direct_gap_eV": 2.82, "magnetic_order": "none"}, "structure": {"cell": {"a": 6.2}, "sites": [["Sr", "4a", 0, 0, 0], ["Se", "4b", 0.5, 0.5, 0.5]], "relaxed_in": "revPBE+D3", "starting_structure": "a measured one from the Crystallography Open Database", "before_relaxation": {"space_group": "Fm-3m", "cell": {"a": 6.23}, "sites": [["Sr", "4a", 0, 0, 0], ["Se", "4b", 0.5, 0.5, 0.5]]}}, "measured": ["Measured at an unlisted temperature: a = 6.230 Å (Wyckoff, Crystal Structures, volume 1, 1963; COD 9008729). The relaxed volume is 1.4% smaller."], "notes_on_the_results": {"notes": ["Relaxed SrSe: space group Fm-3m, 2 atoms in the primitive cell, 29.79 Å³ per atom, 4.64 g/cm³", "Neighbours: Sr has 6 Se at 3.10 Å [SrSe₆ octahedron]. Se has 6 Sr at 3.10 Å.", "Formation energy: −2.129 eV per atom, from fcc Sr (space group Fm-3m) and trigonal Se (space group P3_121).", "Magnetism: no moments survive from a start with parallel spins.", "Band gap (revPBE+D3): 2.24 eV, indirect, from Γ to X. The least direct gap is 2.82 eV, at X."]}, "run_times": {"this_calculation": ["revPBE+D3 single point, 2 runs (2 atoms): 3 s (5×5×5 k-mesh, spin-polarised) and 4 s (9×9×9 k-mesh) on 4 vCPUs (Intel Xeon).", "revPBE+D3 relaxation (2 atoms, 5×5×5 k-mesh, 4 steps): 4 s on 4 vCPUs (Intel Xeon).", "revPBE+D3 single point with band energies, 2 runs (2 atoms, 6×6×6 k-mesh): 1 s (bands at 6 k-points) and 2 s (bands at 46 k-points) on 4 vCPUs (Intel Xeon).", "s-dftd3, D3 dispersion energies at several volumes (2 atoms): 1 s on 4 vCPUs (AMD EPYC).", "Together these used 60 vCPU-seconds."]}}